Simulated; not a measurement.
{"formula": "Ir2CrAl", "space_group": "P4/mmm", "property": "orbital make-up of the electronic states", "method": {"name": "r²SCAN, with Löwdin's projections of the states", "program": "our DFT code", "known_error": "In our tests on 61 crystals, our DFT code and VASP agreed within 0.05 eV on a centre and 1 point on a share nine times in ten, but another choice of orbitals often changes a share by 10 to 60% of itself, and typically moves a centre by 0.1 eV, or by 0.3 for an early metal's d and 0.7 for a metal's p."}, "notes": ["Our DFT code projects the states on free atoms' orbitals, made orthogonal by Löwdin's method, and our own script averages over energy, so counts and shares are approximate.", "A shell's centre is the mean energy of the middle 80% of its filled states, over all its element's atoms, and its marks are the means around their 10% and 90% points. Its count includes its share of the bonds, so a formally empty shell has one too.", "Energies are from the Fermi level, and states are counted down to −12 eV, or −17 for Cr 3d and Al 3p. A shell may have gaps between its marks, so its centre is a mean and needn't be a level. Weight in a distant band can pull a mark far out, and the centre too.", "Densities of states are of both spins, and are converged to about 5%, except beside narrow peaks and in dips. Those at the Fermi level are averaged over about 0.1 eV, so beside a steep edge they take in its tail.", "The rest of the states lies in shells that aren't named, such as most elements' outer s, or in no orbital, as between the atoms. Most metals' empty p shells aren't projected on, so their neighbours' counts and shares take in part of that weight.", "These states are calculated without spin–orbit coupling, which would split Ir 5d.", "The remaining notes are on the crystal's structure and ground state.", "r²SCAN puts the magnetic metals Cr, Fe and Co too low in energy beside many of their compounds, so one that has been made can seem unstable, most of all where that element is among its competing phases.", "r²SCAN can give a metal moments that are too large, or that the real one lacks, and can choose the wrong order."], "structure": {"cell": {"a": 2.847, "c": 6.69}, "sites": [["Ir", "2g", 0, 0, 0.2599], ["Cr", "1c", 0.5, 0.5, 0], ["Al", "1d", 0.5, 0.5, 0.5]], "relaxed_in": "r²SCAN", "starting_structure": "a calculated one from the Alexandria database"}, "values": {"filled_shells": {"Ir 5d": {"electrons_per_atom": 8.1, "centre_eV": -3.38, "lower_mark_eV": -5.8, "upper_mark_eV": -1.1}, "Cr 3d": {"electrons_per_atom": 4.9, "centre_eV": -2.33, "lower_mark_eV": -4.9, "upper_mark_eV": -0.7}, "Al 3p": {"electrons_per_atom": 2.2, "centre_eV": -4.97, "lower_mark_eV": -8.6, "upper_mark_eV": -1.3}}, "states_at_the_fermi_level_per_eV_per_atom": 0.32, "mean_states_per_eV_per_atom_in_ranges_from_the_fermi_level": {"−1.5 to 0 eV": 0.77, "−0.3 to 0 eV": 0.33, "0 to 0.3 eV": 0.35, "0 to 1.5 eV": 0.49}, "shares_at_the_fermi_level_percent": {"Ir 5d": 45, "Cr 3d": 36, "Al 3p": 8, "the rest": 11}, "states_at_the_fermi_level_per_eV_per_atom_of_its_element": {"Ir 5d": 0.28, "Cr 3d": 0.45, "Al 3p": 0.1}}, "ground_state": {"method": "r²SCAN", "program": "our DFT code", "energy_above_hull_meV_per_atom": 18, "magnetic_order": "antiferromagnetic"}, "notes_on_the_results": {"notes": ["Within 1.5 eV of the Fermi level the density of states, per eV and atom and averaged over about 0.1 eV, is highest (1.25) at −0.75 eV. Within 1.5 eV of the Fermi level it is lowest (0.19) at the upper end of that range."]}, "run_times": {"this_property": ["Our DFT code, r²SCAN single point with density of states (8 atoms, 9×9×9 k-mesh, 17×17×17 k-mesh for the density of states, spin-polarised): 32 s on 16 vCPUs (Intel Xeon)."]}}